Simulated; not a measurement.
{"formula": "Sr3Ag3Sn8", "space_group": "C2/m", "property": "relaxed structure and formation energy", "method": {"name": "r²SCAN", "program": "dft", "known_error": "On alloys and other crystals with few anions or none in our tests, it missed measured formation enthalpies by 0.05 eV per atom and volumes by 1.5% on average. Its competing phases and elements may have used any of our builds. Put on one zero, their energies agreed within 0.13 meV per atom in nine of ten, but about one magnetic run in fifty ended in another state."}, "notes": ["A learned potential took the relaxation's first steps, and DFT finished it. No distortion of lower symmetry was looked for, except any that an order of spins or orbitals brings, so the crystal may be unstable against one.", "The values with spin–orbit coupling rest on a further run, with no atom moved. All the others leave it out.", "The hull is built from a list of measured and predicted phases of these elements, in the same method. Most of those were relaxed by a learned potential and then loosely by DFT, which in a few left the potential's cell as it was.", "In our tests the cohesive energies of 22 transition metals missed by 0.4 eV per atom on average, and a compound carries its elements' errors in proportion.", "The states at the Fermi level are averaged over about 0.1 eV.", "A label such as Sr1 counts that element's sites, in the structure's order.", "The formation energy is relative to fcc Sr (ferromagnetic in r²SCAN, unlike the real metal; the moments lower that metal by about 8 meV per Sr atom), fcc Ag and grey Sn.", "Our list of phases has no other structure of this formula, so none was compared.", "r²SCAN puts grey tin, the reference for Sn, about 0.1 eV per atom too far below white tin, the metal (against the real difference in Mehl et al., arXiv:2010.07168). So a metal's formation energy can be about 0.1 eV too high for each Sn atom, as our fit to measured intermetallics also finds, with a wide scatter. That changes its energy above the hull only where elemental Sn is a competing phase."], "structure": {"cell": {"a": 17.524, "b": 5.042, "c": 10.525, "beta": 125.02}, "sites": [["Sr", "2a", 0, 0, 0], ["Sr", "4i", 0.3004, 0, 0.3113], ["Ag", "2c", 0, 0, 0.5], ["Ag", "4i", 0.3387, 0, 0.6915], ["Sn", "4i", 0.1415, 0, 0.4212], ["Sn", "4i", 0.1519, 0, 0.8735], ["Sn", "4i", 0.3505, 0, 0.9668], ["Sn", "4i", 0.499, 0, 0.3132]], "relaxed_in": "r²SCAN", "before_relaxation": {"source": "a calculated one from the Alexandria database", "space_group": "C2/m", "cell": {"a": 17.517, "b": 5.136, "c": 10.562, "beta": 125.43}, "sites": [["Sr", "2a", 0, 0, 0], ["Sr", "4i", 0.2969, 0, 0.3079], ["Ag", "2c", 0, 0, 0.5], ["Ag", "4i", 0.3396, 0, 0.6918], ["Sn", "4i", 0.1403, 0, 0.4206], ["Sn", "4i", 0.1495, 0, 0.8694], ["Sn", "4i", 0.3513, 0, 0.9687], ["Sn", "4i", 0.499, 0, 0.3189]]}}, "values": {"formation_energy_eV_per_atom": -0.33, "energy_above_hull_meV_per_atom": 68, "cohesive_energy_eV_per_atom": 3.19, "band_gap_eV": 0.0, "states_at_fermi_level_per_eV_per_atom": 0.32, "unenhanced_sommerfeld_coefficient_mJ_per_K2_per_mol_of_atoms": 0.75, "density_g_per_cm3": 6.7, "volume_Å3_per_atom": 27.2, "magnetic_order": "none", "formation_energy_with_spin_orbit_eV_per_atom": -0.329, "band_gap_with_spin_orbit_eV": 0.0, "states_at_fermi_level_with_spin_orbit_per_eV_per_atom": 0.32, "dimensions_of_bonding": 3, "is_polar": false, "nearest_neighbours_Å": {"Ag–Sn": 2.78, "Sn–Sn": 3.02, "Sr–Sn": 3.47}, "neighbours": {"Sr1": "8 Sn (4 at 3.51, 2 at 3.60 and 2 at 3.63 Å) and 4 Ag at 3.79 Å [4 more Sn at 4.16 Å]", "Sr2": "10 Sn at 3.47 to 3.77 Å and 5 Ag (2 at 3.49, 1 at 3.66 and 2 at 3.82 Å) [1 more Sn at 4.19 Å]", "Ag1": "8 Sn (2 at 3.03, 4 at 3.19 and 2 at 3.25 Å) and 4 Sr at 3.82 Å", "Ag2": "5 Sn at 2.78 to 2.96 Å and 5 Sr (2 at 3.49, 1 at 3.66 and 2 at 3.79 Å)", "Sn1": "4 Ag (2 at 2.89, 1 at 2.96 and 1 at 3.03 Å), 2 Sn at 3.26 Å and 4 Sr (2 at 3.47, 1 at 3.58 and 1 at 3.63 Å)", "Sn2": "5 Sn (1 at 3.02, 2 at 3.04 and 2 at 3.35 Å), 1 Ag at 3.25 Å and 4 Sr (2 at 3.56, 1 at 3.60 and 1 at 3.77 Å)", "Sn3": "1 Ag at 2.78 Å, 4 Sn (1 at 3.02, 1 at 3.03 and 2 at 3.04 Å) and 4 Sr (2 at 3.51 and 2 at 3.61 Å) [1 more Sr at 4.19 Å]", "Sn4": "3 Ag (1 at 2.87 and 2 at 3.19 Å), 5 Sn (1 at 3.03, 2 at 3.26 and 2 at 3.35 Å) and 2 Sr at 3.47 Å [2 more Sr at 4.16 Å]"}, "lowest_mixture_of_other_formulas": [{"formula": "SrAg2Sn2", "space_group": "I4/mmm", "share_of_atoms": 0.536, "formation_energy_eV_per_atom": -0.381, "structure_is_from": "the Materials Project"}, {"formula": "SrSn2", "space_group": "P6_3mc", "share_of_atoms": 0.321, "formation_energy_eV_per_atom": -0.604, "structure_is_by_analogy": true}, {"formula": "Sn", "share_of_atoms": 0.143}], "energy_above_that_mixture_meV_per_atom": 68}, "notes_on_the_results": {"notes": ["The relaxed crystal is itself among the listed phases, one from Alexandria.", "No moments survive from a start with parallel spins."]}, "run_times": {"relaxation_and_ground_state": ["The learned potential PET-MAD, first guess at the structure, which DFT may not use (14 atoms): 19 s on 4 vCPUs (AMD EPYC).", "r²SCAN single point, 2 runs (14 atoms): 19 s (96 k-points, light settings) and 24 s (36 k-points, spin-polarised) on 4 vCPUs (AMD EPYC).", "r²SCAN single point, 2 runs (14 atoms): 16 s (96 k-points, spin-polarised, light settings) and 20 s (240 k-points) on 16 vCPUs (Intel Xeon).", "r²SCAN relaxation, 2 runs (14 atoms): 25 s (120 k-points, 8 steps) and 43 s (240 k-points, 6 steps) on 16 vCPUs.", "r²SCAN single point with band energies (14 atoms, 135 k-points, bands at 180 k-points): 54 s on 16 vCPUs (Intel Xeon).", "r²SCAN single point with density of states (14 atoms, 54 k-points, 432-point k-mesh for the density of states): 34 s on 16 vCPUs (Intel Xeon).", "r²SCAN+SOC single point with density of states (14 atoms, 54 k-points, 432-point k-mesh for the density of states): 2.3 min on 16 vCPUs (Intel Xeon).", "Together these used 92 vCPU-minutes."]}}